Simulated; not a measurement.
{"step": "AlH3Br* → AlH2Br* + H*", "face": "Al₃Ta(110)", "about": "Part of a network of reactions for the thermal atomic layer deposition of Al3Ta on itself. The slab was cut from the crystal at rev-vdW-DF2's lattice (a = 3.846, c = 8.550 Å), and is 8.1 Å thick, with its lowest 57% of atoms held and Al outermost. In rev-vdW-DF2 it had the lowest surface energy of 23 endings of 9 low-index faces that aren't polar, each in its smallest cell, at chemical potentials midway between those of the film's equilibria with its two neighbouring solids. In rev-vdW-DF2's tests of this slab with Cl, CO and an adatom, a finer k-mesh than the energies' moved an energy of adsorption by up to 0.01 eV (0.7%), a wider cell (where the site was the same) by 0.01 eV (0.6%), and more held layers by 0.04 eV (2.3%), where the percentages are of those energies' mean size.", "method": "Plane-wave PAW DFT in our DFT code. rev-vdW-DF2 made the structures and vibrations, from starts that learned potentials proposed, and r²SCAN+rVV10, optB88-vdW and RPBE are single points on those structures. optB88-vdW is close kin to rev-vdW-DF2, so their agreement shows little, and RPBE has no dispersion, so it binds large fragments too weakly. A star marks what is adsorbed. Each fragment is alone in its cell on a clean face, where a film that grows is crowded and rough. Energies are electronic, with no zero-point energy unless they say so. The slab is Al66Ta18, with its lowest 48 atoms held, in a cell of 1.40 nm² by 25 Å, with a dipole correction. Its k-mesh is 2×2 shifted for structures and 3×3 for energies, which are extrapolated from a Gaussian smearing of 0.2 eV. Each energy had a search for lower electronic states. rev-vdW-DF2's also tested for a magnet, and the other methods have spin only where it found one. Wavenumbers are with the slab held still, so by the reduced mass the stretch of a bond to one of its atoms is too low, by up to about half where that atom is much the lighter. Reactants and products are each at their lowest found, and apart, from runs that aren't among those timed here. Atoms count as bonded within 1.22 times the sum of their covalent radii plus 0.1 Å, and hollows of different stacking aren't told apart.", "search": "The learned potential PET-MAD began 18 scans and 40 guesses with the bonds half made, and refined the lowest, which it also tried at 24 other places. Another learned potential climbed from 32 copies of the lowest tops. DFT tried 3 of the lowest paths, and a lower one may exist. Moves between sites and conformers are taken to be faster than the step. One calculator jumped between all these structures, which is the likely cause of any warning on its trajectory's energy.", "known_errors": ["Against 15 barriers of small molecules on Ru, Rh, Ir and NiAl, derived from measurements (three are those of functionals that match molecular beams, one of them RPBE), the mean absolute error was 0.41 eV (46% of the mean size) in rev-vdW-DF2, 0.50 (55%) in r²SCAN+rVV10, 0.35 (39%) in optB88-vdW and 0.16 (18%) in RPBE. On average rev-vdW-DF2 put the 7 from the gas 0.56 eV (77%) too low, the 5 splittings on the surface 0.29 eV (31%) too low and the 3 recombinations 0.28 eV (22%) too high. In rev-vdW-DF2, 29 differences between them of over 0.2 eV (0.87 on average) were 58% off, and 86% had the right sign. So rev-vdW-DF2 missed our pass mark (0.2 eV and 25%, with differences under 50% off and 85% right in sign). RPBE met it. Trends between faces are barely tested. No measured case had a halogen, a precursor or a large ligand, or was on Mo or a silicide.", "In all 26 whole reactions that were checked against tabulated enthalpies (of metal halides, carbonyls and RuO₄), all four methods put the way from the gaseous precursor to the film too far uphill, by a mean 1.6 to 1.9 eV a molecule (47% to 57% of the mean size). Their spread doesn't show this error, and how it's shared among the steps is unknown.", "A random 162 steps were searched again on PET-MAD alone, about three times as hard and from another seed. In rev-vdW-DF2 its top was over 0.1 eV lower (about 14% of a typical barrier) in 24, and that much higher in 11. Only 10 of the lower ones were converged saddles that lead to the products, and those were at most 0.5 eV lower.", "As a test of the program alone, VASP made r²SCAN+rVV10 single points on the same structures for 1099 steps of smaller fragments without spin. Its barriers differed from our DFT code's by a mean 0.004 eV (0.6% of their mean size), and by at most 0.03."], "outcome": "The top is a saddle that was converged on DFT's forces, with a negative curvature along its mode. DFT relaxations from its two sides gave the structures before and after it. Those could stop at 0.05 eV/Å, so either may be a shelf and no true minimum.", "top_above_the_reactants_eV": {"rev-vdW-DF2": 0.23, "r²SCAN+rVV10": 0.24, "optB88-vdW": 0.22, "RPBE": 0.19, "range": "0.05 eV, 23% of their mean size (0.02 eV without RPBE)"}, "reaction_energy_eV": {"rev-vdW-DF2": 0.14, "r²SCAN+rVV10": 0.12, "optB88-vdW": 0.12, "RPBE": 0.05, "range": "0.09 eV, 84% of their mean size (0.02 eV without RPBE)", "signs": "agree"}, "rates": {"about": "By transition-state theory, at kT/h over the highest in free energy of the top and the two sides, with no tunnelling, diffusion or count of equivalent paths. Where two fragments meet, a constant is per site, and is to be multiplied by both coverages. The adsorbate's atoms vibrate harmonically on a rigid slab, with imaginary modes and those under 50 cm⁻¹ raised to that, which understates the entropy of what is loosely bound.", "°C": [200, 300, 400], "forward": {"rev-vdW-DF2_zero_point_change_to_the_top_eV": -0.03, "rev-vdW-DF2_prefactor_over_the_top_at_300_°C_per_s": "1.3e+13", "log10_rate_constant_per_s": {"rev-vdW-DF2": [10.9, 11.4, 11.7], "r²SCAN+rVV10": [10.8, 11.2, 11.6], "optB88-vdW": [11.1, 11.5, 11.8], "RPBE": [11.4, 11.7, 12.0], "range": [0.6, 0.5, 0.4], "range_without_RPBE": [0.3, 0.3, 0.2]}}, "backward": {"rev-vdW-DF2_zero_point_change_to_the_top_eV": -0.04, "rev-vdW-DF2_prefactor_over_the_top_at_300_°C_per_s": "1.1e+13", "log10_rate_constant_per_s": {"rev-vdW-DF2": [12.4, 12.5, 12.6], "r²SCAN+rVV10": [12.0, 12.2, 12.4], "optB88-vdW": [12.3, 12.5, 12.6], "RPBE": [11.9, 12.1, 12.3], "range": [0.5, 0.4, 0.3], "range_without_RPBE": [0.4, 0.3, 0.2]}}}, "in_rev-vdW-DF2": {"apart": {"AlH3Br*": "Al to 4 Al and 1 Ta; Br to 1 Al; H to 1 Al (×3)", "AlH2Br*": "Al to 2 Al and 1 Ta; H to 1 Al (×2)", "H*": "H to 2 Al"}, "along_the_path": {"before": {"eV_against_the_top_on_the_structures_mesh": -0.22, "parting_Al1–H4_Å": 1.86, "bonded": "Al to 4 Al and 1 Ta; Br to 1 Al; H to 1 Al (×3)"}, "top": {"eV_against_the_top_on_the_structures_mesh": 0.0, "parting_Al1–H4_Å": 3.12, "bonded": "Al to 4 Al and 1 Ta; H to 1 Al (×3)"}, "after": {"eV_against_the_top_on_the_structures_mesh": -0.1, "parting_Al1–H4_Å": 3.48, "bonded": "Al to 2 Al and 1 Ta; H to 1 Al (×2); H to 2 Al"}}, "at_the_top": {"bonds_to_the_slab_Å": {"Al1–Al(s)": [2.61, 2.65, 3.09, 3.14], "Al1–Ta(s)": [2.7], "H3–Al(s)": [1.75], "H4–Al(s)": [1.67], "H5–Al(s)": [1.84]}, "own_bonds_Å": {"Al1–Br2": 2.36, "Al1–H3": 1.78, "Al1–H5": 1.75}, "bader_charge_e": -1.63, "bader_charges_e": {"Al1": 1.53, "Br2": -0.77, "H3": -0.84, "H4": -0.73, "H5": -0.82}, "work_function_eV": {"clean": 4.01, "with_it": 4.43}, "d_band_centre_of_the_bonded_atoms_when_clean_eV": 0.47, "largest_move_of_a_slab_atom_Å": 0.12, "wavenumbers_cm-1": "304i 26 48 118 207 226 394 478 518 672 939 1190 1279 1309 1506", "structure_Å": "Al1 0.00 0.00 1.38; Br2 0.83 -1.54 2.95; H3 1.10 1.35 1.73; H4 -2.34 -2.06 1.49; H5 -1.29 1.11 1.80; Ta(s) -0.09 -0.36 -1.30; Al(s) 1.27 -2.48 0.04; Al(s) -1.52 1.75 0.09; Al(s) -1.48 -2.47 0.12; Al(s) 1.34 1.82 0.07"}}, "run_times": ["a search for a fragment's poses with the learned potential PET-MAD (89 atoms): 258 s on 16 vCPUs (AMD EPYC).", "a search for a step's saddles with the learned potential PET-MAD (89 atoms): 477 s on 16 vCPUs (AMD EPYC).", "rev-vdW-DF2 search for a saddle and its ends in our DFT code, with the learned potential PET-MAD choosing the steps, 2 runs (89 atoms): 375 to 821 s each on 16 vCPUs (AMD EPYC).", "rev-vdW-DF2 relaxation of a slab in our DFT code (84 atoms): 35 s on 16 vCPUs (AMD EPYC).", "rev-vdW-DF2 single point on a slab in our DFT code, with a search for lower electronic states, 3 runs (84 to 89 atoms): 18 to 434 s each on 16 vCPUs (AMD EPYC, Intel Xeon).", "r²SCAN+rVV10 single point on a slab in our DFT code, with a search for lower electronic states, 2 runs (84 to 89 atoms): 126 s each on 16 vCPUs (AMD EPYC).", "optB88-vdW single point on a slab in our DFT code, with a search for lower electronic states, 2 runs (84 to 89 atoms): 29 to 69 s each on 16 vCPUs (AMD EPYC).", "RPBE single point on a slab in our DFT code, with a search for lower electronic states, 2 runs (84 to 89 atoms): 28 to 35 s each on 16 vCPUs (AMD EPYC).", "searches for saddles and their ends with a learned potential, and not DFT (89 atoms): 21 s on one shared H100.", "rev-vdW-DF2 force constants of an adsorbate by finite differences in our DFT code (89 atoms): 412 s on 16 vCPUs (AMD EPYC)."]}